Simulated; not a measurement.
{"formula": "MgH2P2O7", "space_group": "C2/c", "property": "relaxed structure and formation energy", "method": {"name": "r²SCAN", "program": "dft", "known_error": "On oxides and halides in our tests, it missed measured formation enthalpies by 0.07 eV per atom and volumes by 1% on average. Its competing phases and elements may have used any of our builds. Put on one zero, their energies agreed within 0.13 meV per atom in nine of ten, but about one magnetic run in fifty ended in another state."}, "notes": ["A learned potential took the relaxation's first steps, and DFT finished it. No distortion of lower symmetry was looked for, except any that an order of spins or orbitals brings, so the crystal may be unstable against one.", "The hull is built from a list of measured and predicted phases of these elements, in the same method. Most of those were relaxed by a learned potential and then loosely by DFT, which in a few left the potential's cell as it was.", "A label such as O1 counts that element's sites, in the structure's order.", "The formation energy is relative to hcp Mg, H₂ molecules, black P (measured enthalpies usually start from red P or else from white P, which lies higher) and O₂ molecules.", "Our list of phases has no other structure of this formula, so none was compared.", "The gap in r²SCAN is typically 20 to 30% too narrow, by our tests."], "structure": {"cell": {"a": 6.915, "b": 7.722, "c": 9.248, "beta": 101.45}, "sites": [["Mg", "4a", 0, 0, 0], ["H", "8f", 0.1932, 0.2939, 0.1335], ["P", "8f", 0.1739, 0.3742, 0.6879], ["O", "4e", 0, 0.5308, 0.25], ["O", "8f", 0.0999, 0.2138, 0.6081], ["O", "8f", 0.1702, 0.1719, 0.1661], ["O", "8f", 0.2395, 0.0124, 0.894]], "relaxed_in": "r²SCAN", "before_relaxation": {"source": "a guess, made by putting other elements into another crystal's structure, and relaxing or resizing it with learned potentials", "space_group": "C2/c", "cell": {"a": 6.938, "b": 7.709, "c": 9.257, "beta": 101.12}, "sites": [["Mg", "4a", 0, 0, 0], ["H", "8f", 0.1945, 0.2969, 0.1334], ["P", "8f", 0.1759, 0.3725, 0.6892], ["O", "4e", 0, 0.5335, 0.25], ["O", "8f", 0.1047, 0.2118, 0.6085], ["O", "8f", 0.1704, 0.1741, 0.1651], ["O", "8f", 0.2372, 0.0116, 0.8922]]}}, "values": {"formation_energy_eV_per_atom": -2.232, "energy_above_hull_meV_per_atom": 0, "cohesive_energy_eV_per_atom": 4.99, "band_gap_eV": 6.73, "gap_is_direct": false, "least_direct_gap_eV": 6.78, "density_g_per_cm3": 2.75, "volume_Å3_per_atom": 10.08, "magnetic_order": "none", "dimensions_of_bonding": 3, "is_polar": false, "nearest_neighbours_Å": {"H–O": 1.01, "P–O": 1.48, "Mg–O": 1.98}, "neighbours": {"Mg": "6 O (2 at 1.98, 2 at 2.09 and 2 at 2.19 Å) [MgO₆ octahedron, uneven bonds, angles 86 to 94°]", "H": "1 O at 1.01 Å, facing 1 O at 1.60 Å (O–H···O 170°)", "P": "4 O at 1.48 to 1.61 Å", "O1": "2 P at 1.61 Å (126° apart)", "O2 and O4": "1 P at 1.48 to 1.50 Å and 1 Mg at 1.98 to 2.09 Å", "O3": "1 H at 1.01 Å, 1 P at 1.59 Å and 1 Mg at 2.19 Å"}, "lowest_mixture_of_other_formulas": [{"formula": "MgP2O6", "space_group": "C2/c", "share_of_atoms": 0.562, "formation_energy_eV_per_atom": -2.595}, {"formula": "Mg(H2PO4)2·2H2O", "space_group": "P2_1/c", "share_of_atoms": 0.438, "formation_energy_eV_per_atom": -1.731, "structure_is_from": "the Materials Project"}], "energy_above_that_mixture_meV_per_atom": -15}, "notes_on_the_results": {"notes": ["Through its 6 O, Mg shares corners with 6 P. Through its 4 O, P shares corners with 3 Mg and 1 P (P–O–P 126°).", "The relaxed crystal is itself among the listed phases, one built by analogy with a form of MnH₂P₂O₇.", "No moments survive from a start with parallel spins.", "The band gap is indirect, from the zone-boundary point k = (0.5, 0.5, −0.5) to Γ. The least direct gap lies at Γ. Here k is in the reciprocal axes of the conventional cell."]}, "run_times": {"relaxation_and_ground_state": ["The learned potential PET-MAD, first guess at the structure, which DFT may not use (24 atoms): 12 s on 4 vCPUs (AMD EPYC).", "r²SCAN single point (24 atoms, 45 k-points, spin-polarised): 19 s on 4 vCPUs (Intel Xeon).", "r²SCAN single point (24 atoms, 180 k-points): 11 s on 16 vCPUs (Intel Xeon).", "r²SCAN relaxation (24 atoms, 45 k-points, 6 steps): 14 s on 16 vCPUs (Intel Xeon).", "r²SCAN single point with band energies, 2 runs (24 atoms, 45 k-points): 9 s (bands at 73 k-points) and 15 s (bands at 22 k-points) on 16 vCPUs (Intel Xeon).", "Together these used 15 vCPU-minutes."]}}